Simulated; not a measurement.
{"formula": "Cs2GeCl6", "space_group": "Fm-3m", "property": "point defect", "of": {"defect": "As on Ge's site"}, "method": {"name": "HSE06 supercell at one k-point, with the atoms held where r²SCAN+rVV10 left them after a search in PBEsol, and corrected for its size", "program": "VASP 6.6.1, with our DFT code for the band gap and the permittivities, and pydefect 0.10.1 for the correction"}, "notes": ["Charges from +1 to −1 were calculated, in a supercell of 54 atoms whose images lie 12.4 Å apart. There, at one mean-value k-point, away from Γ, VASP relaxed eleven defect structures with PBEsol, and then, with r²SCAN+rVV10, the best at each charge that the defect held. A relaxation stops, often at its first step in the second functional, once it is predicted to gain under 4 meV more in the first or 8 meV in the second, and that gain is counted. One that runs out of steps may have up to 50 meV left. The size correction (after Kumagai and Oba) uses a static permittivity of 5.0.", "Only the nearest neighbours are listed, so longer bonds may be left out.", "The remaining notes are on the crystal's structure and ground state.", "The gap of a halide in r²SCAN+rVV10 is typically 25 to 35% too narrow, by our tests."], "caution": "Some of these results are doubtful; see the notes after them.", "structure": {"cell": {"a": 10.147}, "sites": [["Cs", "8c", 0.25, 0.25, 0.25], ["Ge", "4a", 0, 0, 0], ["Cl", "24e", 0.2281, 0, 0]], "relaxed_in": "r²SCAN+rVV10", "starting_structure": "a measured one from the Crystallography Open Database"}, "values": {"host_band_gap_eV": 3.46, "stable_charges": [1, 0, -1], "transition_levels": [{"charges": "+1/0", "above_valence_band_eV": 1.48, "below_conduction_band_eV": 1.98}, {"charges": "0/-1", "above_valence_band_eV": 2.32, "below_conduction_band_eV": 1.15}]}, "ground_state": {"method": "r²SCAN+rVV10", "program": "our DFT code", "energy_above_hull_meV_per_atom": 0, "magnetic_order": "none"}, "notes_on_the_results": {"notes": ["VASP then ran HSE06 on three of the defect's structures and on the perfect cell, with the atoms held. Those are the states that were stable in r²SCAN or might become so, and the hybrid hasn't tested any other charge. The valence-band top is the perfect cell's highest level, moved by r²SCAN's step from its k-point to the true top, and the gap of 3.5 eV is HSE06's by our DFT code.", "As the Fermi level rises through the gap, the defect's charge goes from +1 to 0, then −1. (+1/0) lies 1.48 eV above the valence-band top and 1.98 eV below the conduction-band bottom. (0/−1) lies 2.32 eV above the valence-band top and 1.15 eV below the conduction-band bottom.", "Counting from the valence-band top, the study from r²SCAN+rVV10's energies, in the same gap, has (+1/0) at 1.26 eV; (0/−1) at 2.23 eV.", "At a charge of +1, it has 6 Cl at 2.27 Å, where Ge had 6 Cl at 2.32 Å. At a charge of 0, with one unpaired electron and 98% of the atoms' spin on one As and six Cl, it has 6 Cl at 2.38 Å, where Ge had 6 Cl at 2.32 Å. At a charge of −1, it has 6 Cl at 2.51 Å, where Ge had 6 Cl at 2.32 Å.", "HSE06 often makes so wide a gap too narrow, by a few tenths of an eV or, in the widest, by over 2 eV, so levels may lie further from one edge or both than is given, and one just inside the true gap may be missed."], "on_the_method": {"known_error": "Twenty donors' levels were 0.13 eV from measured ones on average, but the eight deeper than 0.1 eV were 0.3 off and the worst 1.2."}}, "run_times": {"this_property": ["Our DFT code, r²SCAN single point, 2 runs (9 atoms): 6 s (4×4×4 k-mesh) and 7 s (6×6×6 k-mesh) on 4 vCPUs (AMD EPYC).", "Our DFT code, r²SCAN single point with band energies, 2 runs (9 atoms, 4×4×4 k-mesh): 6 s (bands at 20 k-points) and 6 s (bands at 2 k-points) on 4 vCPUs (AMD EPYC).", "Our DFT code, HSE06 single point (9 atoms, 4×4×4 k-mesh): 11 s on 16 vCPUs (AMD EPYC).", "Our DFT code, r²SCAN single point with band energies (9 atoms, 4×4×4 k-mesh, bands at 4 k-points): 7 s on 4 vCPUs (Intel Xeon).", "Our DFT code, r²SCAN DFPT Γ-point phonons, permittivity and Born charges with their ground state (9 atoms, 4×4×4 k-mesh, further k-points of its own for the field's response): 11 s on 16 vCPUs (AMD EPYC).", "pydefect, finite-size charge corrections, 12 runs: 2 to 3 s each on 4 vCPUs (AMD EPYC), summing to 25 s.", "Its runs, timed or not, include those on the perfect crystal, and the semilocal search for the defect's structures."]}}